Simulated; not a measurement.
{"material": "amorphous SiO₂/largely crystalline HfO₂ with an oxide layer of 50% La and 50% Lu, at 10.9×10¹⁴ cations/cm²", "family": "thinner and thicker dipole layers between amorphous silica and largely crystalline hafnia", "design": {"dopant": "La", "codopant": "Lu", "share": 50, "cations": 12}, "added_cations_1e14_per_cm2": {"La": 5.44, "Lu": 5.44}, "method": "Learned potentials made this structure. NEP89 quenched the two films, and PET-MAD relaxed them, and then, with every mass set to 25 u, melted the middle of the stack at 5000 K, held it at 3200 K for 4.5 ps, cooled it to 1400 K in 9 ps and then to 100 K, and relaxed it. r²SCAN at 500 eV (PAW, Γ point, dipole correction) then relaxed it for up to 12 steps, towards 0.12 eV/Å. Atoms tagged 0 stayed where the potentials put them, and those tagged 2 moved as one body. The undoped stacks' and crystalline oxides' values were calculated beforehand in the DFT code, with the same PAW files. A threshold shift is the vacuum step of a blank, which is the same stack with a layer of HfO₂, less this stack's. The blank's layer has as many cations as this one. What HSE06 adds to the blank is taken from a blank with eight. No cell was tested for whether bonds still join the silica to the hafnia.", "check_against_measurements": "At this dose the method failed its check. With La, Al and Y, mean shifts from the blank were 0.37 V off, where predicting no shift gives 0.29, though the three came out in the measured order. From the stack with no layer, which wasn't the check's zero, they were 0.20 V off. The measured values were interpolated or scaled from other doses, and the other elements and quantities are unchecked at this one. Measured with La alone, in other stacks: −55 mV for each 10¹⁴/cm² (Suarez-Segovia et al., IEEE Electron Device Letters), and −0.35 V from a cap of unknown dose (Sato et al., VLSI Symposium 2008). No measured shift was compared for Lu.", "limits": "There is no silicon channel, gate metal or fixed charge, and the layer was put at the interface by hand. The potentials have no explicit long-range electrostatics. PET-MAD's energies favour large dipoles more than r²SCAN's do, so it probably exaggerates differences between layers. The slab's free faces can set its gap. The melt's height is fixed by an assumed volume for each oxide, which the added thickness mostly repeats.", "note": "This is one small glass. Its step scatters from glass to glass by 0.6 to 1.2 V, depending on the layer, so only the mean of many is a prediction. A state's shares are as the DFT code divides it among the atoms, and another division would give other shares.", "zero_of_the_shifts": "The blank only adds HfO₂ to HfO₂, which should shift nothing, yet its vacuum step lies 0.41 ± 0.05 V from that of the stack with no layer, for an unknown cause. So the zero of these shifts is unsure by about that much, and those from the blank were mostly more negative than the measured ones.", "threshold_shift_of_all_cells_V": {"mean": -0.626, "standard_error": 0.07, "cells": 127, "mean_from_the_stack_with_no_layer": -0.213}, "r2SCAN": {"vacuum_step_hafnia_less_silica_eV": -1.617, "slab_gap_eV": 3.876, "highest_filled_state_shares": {"Si": 0.01, "O": 0.88, "Hf": 0.0, "Lu": 0.09, "La": 0.01}, "lowest_empty_state_shares": {"Si": 0.0, "O": 0.39, "Hf": 0.61, "Lu": 0.0, "La": 0.0}, "threshold_shift_V": 0.164, "largest_force_left_eV_per_angstrom": 0.105, "dopants": {"La": {"effective_coordination_number": 5.01, "oxygen_bond_angstrom": 2.411, "share_of_its_oxygens_on_Si": 0.48, "share_of_its_oxygens_on_Hf": 0.35}, "Lu": {"effective_coordination_number": 5.65, "oxygen_bond_angstrom": 2.232, "share_of_its_oxygens_on_Si": 0.28, "share_of_its_oxygens_on_Hf": 0.59}}, "Si_O_Si_bridges": 41, "oxygens_on_one_Si": 14, "O_O_bonds": 0}, "structure_from_the_learned_potentials": {"cell_angstrom": [10.5, 10.5, 31.0], "elements": "Si O Si O O O O O O Si O O Si O O O Si O O O Si O O O Si O O O O O Si O Si Si Si Si Si Si O O O O O Si Si O O O Si O O Si O Si Si O O Si O Si O O O O Si O O O O O Si O O O O Hf O O O O Hf O O Hf O Hf Hf O O O O O Hf O Hf O Hf O Hf Hf Hf O Hf O Hf O Hf O Hf O O Hf O O Hf O Hf O O O O O O Hf Hf Hf Hf O O O O Hf O O O O O O O O O Hf O O O Lu O O La O La O O O O O Lu Lu O La O O La La O Lu Lu O O Lu O La O O", "tags": "110101100111101110000000111110101111000111001001001010011001101110010001122221121222121211112112111212122211222112112211121112211222222211112212111111111111111111111111111111", "positions_angstrom": [[6.406, 6.647, 12.097], [7.982, 0.3, 12.837], [9.562, 9.841, 6.705], [1.541, 8.023, 10.024], [8.583, 8.67, 6.097], [9.274, 0.987, 15.096], [3.072, 1.354, 11.448], [3.155, 3.699, 8.26], [9.185, 4.072, 6.0], [3.766, 5.364, 11.755], [3.719, 9.479, 10.543], [0.105, 8.894, 12.125], [7.843, 8.104, 9.873], [2.905, 9.26, 7.992], [0.338, 1.476, 11.921], [6.146, 3.374, 10.408], [2.401, 9.328, 9.572], [1.441, 1.63, 7.695], [7.373, 2.01, 6.179], [2.531, 6.176, 7.71], [7.741, 3.559, 6.631], [5.068, 5.57, 7.989], [2.299, 7.861, 5.769], [6.284, 1.317, 8.451], [3.025, 0.071, 14.409], [1.39, 2.797, 9.993], [7.591, 9.564, 10.474], [4.51, 3.991, 12.251], [3.835, 0.752, 15.685], [8.574, 0.166, 7.722], [8.264, 3.973, 16.958], [7.752, 3.458, 8.286], [4.132, 0.133, 11.614], [7.027, 2.472, 9.395], [6.105, 3.696, 12.034], [7.313, 0.353, 11.371], [7.122, 0.737, 7.194], [2.515, 6.272, 6.092], [0.587, 4.054, 7.715], [2.26, 9.298, 15.1], [3.862, 3.219, 17.118], [3.479, 5.461, 10.157], [2.121, 0.061, 5.791], [1.067, 1.28, 6.126], [0.209, 7.802, 10.961], [4.037, 5.784, 5.615], [10.129, 0.573, 5.792], [1.453, 0.108, 9.887], [3.575, 5.255, 8.544], [0.416, 9.106, 7.216], [6.912, 5.097, 12.308], [7.108, 8.424, 6.795], [1.91, 1.184, 14.099], [5.492, 5.781, 6.429], [1.964, 9.177, 6.666], [6.893, 7.05, 10.622], [5.679, 0.55, 11.438], [1.657, 3.068, 8.432], [7.347, 8.009, 8.355], [0.92, 5.79, 13.071], [9.412, 7.748, 9.981], [6.373, 9.893, 6.636], [2.462, 5.388, 12.707], [0.077, 4.547, 13.711], [1.527, 1.412, 10.86], [0.985, 2.749, 5.417], [1.237, 5.369, 5.544], [7.94, 1.642, 10.504], [6.233, 7.219, 6.163], [6.572, 4.59, 6.103], [0.334, 4.105, 6.114], [0.278, 6.332, 11.687], [3.726, 8.776, 17.342], [2.314, 8.167, 23.762], [0.551, 3.234, 25.577], [4.063, 7.054, 24.049], [5.809, 5.647, 23.563], [9.45, 8.047, 19.914], [2.789, 2.722, 19.955], [7.567, 0.427, 25.514], [7.516, 1.056, 19.951], [4.059, 3.238, 25.576], [0.558, 0.425, 25.52], [4.057, 1.803, 24.051], [1.436, 1.801, 16.937], [0.563, 7.051, 24.056], [5.841, 3.726, 21.49], [7.555, 3.237, 25.573], [4.101, 4.788, 21.754], [5.54, 7.714, 19.898], [0.271, 6.8, 17.959], [6.501, 9.447, 16.031], [9.306, 4.386, 25.15], [7.512, 7.571, 21.893], [3.896, 6.289, 20.31], [2.302, 0.39, 23.565], [9.368, 8.977, 21.739], [7.453, 4.734, 18.129], [5.818, 8.865, 21.485], [2.305, 4.386, 25.151], [4.136, 1.142, 20.192], [5.807, 2.918, 23.756], [9.374, 8.514, 17.827], [4.056, 5.678, 25.517], [0.553, 1.8, 24.048], [4.069, 8.486, 25.577], [2.26, 8.979, 21.696], [0.494, 7.443, 21.975], [5.808, 4.388, 25.145], [7.563, 8.486, 25.575], [5.814, 8.17, 23.754], [0.538, 6.658, 20.016], [7.571, 2.153, 21.855], [9.306, 5.646, 23.57], [2.443, 3.615, 21.689], [6.767, 2.672, 13.078], [9.316, 9.639, 25.146], [9.317, 8.168, 23.762], [4.089, 2.216, 21.998], [7.538, 7.623, 18.005], [4.086, 7.553, 21.999], [0.568, 8.483, 25.583], [5.836, 2.395, 19.901], [2.379, 10.352, 17.191], [9.217, 3.467, 21.305], [7.558, 1.802, 24.044], [5.816, 9.636, 25.146], [5.599, 5.143, 19.883], [0.557, 9.973, 21.463], [5.811, 0.394, 23.563], [7.554, 5.679, 25.522], [7.563, 7.054, 24.05], [4.06, 0.427, 25.519], [2.304, 2.914, 23.765], [9.312, 0.393, 23.559], [2.3, 5.642, 23.567], [8.433, 10.425, 18.368], [9.097, 2.3, 19.679], [7.688, 10.023, 21.258], [2.851, 0.261, 19.009], [0.557, 5.675, 25.527], [2.315, 9.636, 25.151], [5.756, 10.374, 19.606], [9.305, 2.921, 23.757], [9.694, 5.165, 20.21], [5.77, 8.95, 18.0], [7.636, 2.483, 16.703], [3.987, 10.034, 21.466], [9.336, 2.515, 13.106], [0.945, 6.883, 14.296], [1.75, 3.91, 18.266], [4.028, 10.158, 13.197], [0.396, 9.849, 17.253], [3.465, 5.784, 18.363], [9.359, 7.861, 15.871], [1.93, 5.213, 20.477], [5.232, 4.623, 17.766], [9.71, 1.394, 17.172], [8.291, 4.975, 15.653], [10.43, 9.426, 14.235], [2.31, 7.826, 20.074], [1.821, 4.764, 16.054], [6.768, 0.856, 14.94], [3.052, 6.923, 16.127], [9.882, 3.734, 17.196], [7.57, 6.213, 19.895], [2.638, 2.762, 15.477], [0.553, 2.87, 21.948], [6.976, 7.601, 13.23], [10.358, 5.684, 15.81], [7.56, 4.679, 21.498], [7.088, 7.124, 15.42], [4.761, 6.587, 12.162], [5.15, 6.101, 16.202]]}, "structure_after_r2SCAN": {"cell_angstrom": [10.5, 10.5, 31.0], "elements": "Si O Si O O O O O O Si O O Si O O O Si O O O Si O O O Si O O O O O Si O Si Si Si Si Si Si O O O O O Si Si O O O Si O O Si O Si Si O O Si O Si O O O O Si O O O O O Si O O O O Hf O O O O Hf O O Hf O Hf Hf O O O O O Hf O Hf O Hf O Hf Hf Hf O Hf O Hf O Hf O Hf O O Hf O O Hf O Hf O O O O O O Hf Hf Hf Hf O O O O Hf O O O O O O O O O Hf O O O Lu O O La O La O O O O O Lu Lu O La O O La La O Lu Lu O O Lu O La O O", "tags": "110101100111101110000000111110101111000111001001001010011001101110010001122221121222121211112112111212122211222112112211121112211222222211112212111111111111111111111111111111", "positions_angstrom": [[6.602, 6.604, 11.972], [8.055, 0.327, 12.774], [9.562, 9.841, 6.705], [1.67, 7.959, 9.945], [8.583, 8.67, 6.097], [9.282, 1.424, 14.852], [3.162, 1.391, 11.22], [3.155, 3.699, 8.26], [9.185, 4.072, 6.0], [3.854, 5.495, 11.721], [3.776, 9.455, 10.518], [0.073, 8.884, 11.859], [7.976, 8.067, 9.803], [2.905, 9.26, 7.992], [0.377, 1.334, 11.91], [6.094, 3.349, 10.361], [2.457, 9.314, 9.559], [1.441, 1.63, 7.695], [7.373, 2.01, 6.179], [2.531, 6.176, 7.71], [7.741, 3.559, 6.631], [5.068, 5.57, 7.989], [2.299, 7.861, 5.769], [6.284, 1.317, 8.451], [3.033, 0.478, 14.21], [1.329, 2.782, 9.985], [7.74, 9.502, 10.478], [4.521, 4.093, 12.248], [3.814, 1.067, 15.543], [8.574, 0.166, 7.722], [8.196, 4.334, 16.717], [7.752, 3.458, 8.286], [4.204, 0.177, 11.501], [7.022, 2.469, 9.376], [6.081, 3.714, 11.964], [7.396, 0.324, 11.305], [7.122, 0.737, 7.194], [2.515, 6.272, 6.092], [0.587, 4.054, 7.715], [2.051, 9.816, 14.836], [3.823, 3.568, 16.866], [3.488, 5.496, 10.147], [2.121, 0.061, 5.791], [1.067, 1.28, 6.126], [0.277, 7.758, 10.757], [4.037, 5.784, 5.615], [10.129, 0.573, 5.792], [1.471, 0.065, 9.859], [3.575, 5.255, 8.544], [0.416, 9.106, 7.216], [7.009, 5.032, 12.221], [7.108, 8.424, 6.795], [2.195, 1.751, 13.731], [5.492, 5.781, 6.429], [1.964, 9.177, 6.666], [7.137, 6.901, 10.503], [5.767, 0.51, 11.314], [1.657, 3.068, 8.432], [7.347, 8.009, 8.355], [0.976, 5.925, 12.929], [9.542, 7.715, 9.714], [6.373, 9.893, 6.636], [2.583, 5.66, 12.708], [0.203, 4.64, 13.562], [1.556, 1.38, 10.815], [0.985, 2.749, 5.417], [1.237, 5.369, 5.544], [7.98, 1.657, 10.461], [6.233, 7.219, 6.163], [6.572, 4.59, 6.103], [0.334, 4.105, 6.114], [0.349, 6.294, 11.487], [3.573, 9.14, 17.073], [2.225, 8.652, 23.416], [0.462, 3.718, 25.231], [3.974, 7.538, 23.702], [5.72, 6.131, 23.217], [9.372, 8.463, 19.584], [2.687, 3.114, 19.641], [7.478, 0.911, 25.168], [7.404, 1.482, 19.575], [3.97, 3.722, 25.229], [0.468, 0.909, 25.174], [3.968, 2.287, 23.704], [1.381, 2.189, 16.628], [0.474, 7.535, 23.709], [5.754, 4.138, 21.152], [7.466, 3.721, 25.227], [4.004, 5.194, 21.457], [5.435, 8.12, 19.598], [0.204, 7.154, 17.647], [6.356, 9.698, 15.754], [9.216, 4.871, 24.804], [7.429, 8.016, 21.563], [3.801, 6.688, 20.017], [2.212, 0.875, 23.219], [9.292, 9.422, 21.387], [7.38, 5.146, 17.848], [5.734, 9.305, 21.148], [2.216, 4.87, 24.804], [4.04, 1.552, 19.866], [5.718, 3.402, 23.409], [9.26, 8.936, 17.53], [3.966, 6.162, 25.17], [0.464, 2.284, 23.702], [3.98, 8.97, 25.231], [2.178, 9.425, 21.307], [0.41, 7.904, 21.636], [5.719, 4.872, 24.798], [7.474, 8.971, 25.229], [5.724, 8.655, 23.407], [0.448, 7.073, 19.69], [7.465, 2.57, 21.502], [9.217, 6.131, 23.223], [2.35, 4.028, 21.352], [6.707, 2.665, 12.992], [9.227, 10.123, 24.8], [9.227, 8.652, 23.416], [4.015, 2.636, 21.656], [7.433, 8.012, 17.744], [3.982, 7.987, 21.666], [0.479, 8.968, 25.236], [5.74, 2.819, 19.542], [2.264, 10.748, 16.946], [9.122, 3.866, 20.965], [7.469, 2.287, 23.698], [5.727, 10.12, 24.799], [5.524, 5.565, 19.61], [0.467, 10.419, 21.095], [5.721, 0.878, 23.217], [7.465, 6.163, 25.176], [7.474, 7.538, 23.703], [3.97, 0.911, 25.172], [2.215, 3.399, 23.419], [9.222, 0.878, 23.212], [2.21, 6.126, 23.221], [8.287, 10.82, 17.995], [9.024, 2.681, 19.348], [7.604, 10.455, 20.889], [2.71, 0.6, 18.801], [0.468, 6.16, 25.181], [2.225, 10.12, 24.804], [5.648, 10.782, 19.268], [9.216, 3.405, 23.411], [9.61, 5.569, 19.906], [5.608, 9.301, 17.718], [7.566, 2.839, 16.535], [3.928, 10.466, 21.177], [9.399, 2.715, 12.87], [0.856, 7.121, 14.042], [1.656, 4.319, 17.976], [4.057, 10.337, 13.107], [0.296, 10.255, 17.089], [3.39, 6.157, 18.085], [9.274, 8.23, 15.614], [1.829, 5.625, 20.181], [5.143, 4.996, 17.495], [9.69, 1.786, 16.929], [8.23, 5.297, 15.386], [10.242, 9.678, 13.832], [2.221, 8.22, 19.737], [1.768, 5.194, 15.825], [6.736, 1.169, 14.845], [2.954, 7.306, 15.837], [9.816, 4.118, 16.958], [7.488, 6.628, 19.598], [2.622, 3.233, 15.182], [0.457, 3.278, 21.616], [7.258, 7.594, 13.016], [10.262, 6.07, 15.616], [7.479, 5.083, 21.204], [6.997, 7.435, 15.222], [4.954, 6.648, 12.033], [5.033, 6.436, 15.912]]}, "run_times": ["melt and quench of 2 cells with the learned potential PET-MAD, 64 runs (174 atoms): 2,757 to 5,370 s each on 4 vCPUs (AMD EPYC, Intel Xeon).", "r²SCAN relaxation, 128 runs (174 atoms): 119 to 1,285 s each on 16 vCPUs (AMD EPYC, Intel Xeon).", "HSE06 single point, 3 runs (174 atoms): 583 to 1,109 s each on 16 vCPUs (AMD EPYC, Intel Xeon)."]}